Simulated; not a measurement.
{"formula": "CaPdSi", "space_group": "P2_1/c", "property": "relaxed structure and formation energy", "method": {"name": "r²SCAN", "program": "dft", "known_error": "On alloys and other crystals with few anions or none in our tests, it missed measured formation enthalpies by 0.05 eV per atom and volumes by 1.5% on average."}, "notes": ["A learned potential took the relaxation's first steps, and DFT finished it. No distortion of lower symmetry was looked for, except any that an order of spins or orbitals brings, so the crystal may be unstable against one.", "The hull is built from a list of measured and predicted phases of these elements, in the same method. Most of those were relaxed by a learned potential and then loosely by DFT, which in a few left the potential's cell as it was.", "In our tests the cohesive energies of 22 transition metals missed by 0.4 eV per atom on average, and a compound carries its elements' errors in proportion.", "The states at the Fermi level are averaged over about 0.1 eV."], "structure": {"cell": {"a": 5.883, "b": 5.756, "c": 7.765, "beta": 116.55}, "sites": [["Ca", "4e", 0.2039, 0.1286, 0.3847], ["Pd", "4e", 0.3861, 0.6122, 0.312], ["Si", "4e", 0.2186, 0.619, 0.5465]], "relaxed_in": "r²SCAN", "before_relaxation": {"source": "a calculated one from the Materials Project", "space_group": "P2_1/c", "cell": {"a": 5.904, "b": 5.771, "c": 7.759, "beta": 116.62}, "sites": [["Ca", "4e", 0.2032, 0.1281, 0.3847], ["Pd", "4e", 0.3856, 0.612, 0.3116], ["Si", "4e", 0.2207, 0.6186, 0.5471]]}}, "values": {"formation_energy_eV_per_atom": -0.82, "energy_above_hull_meV_per_atom": 7, "cohesive_energy_eV_per_atom": 4.44, "band_gap_eV": 0.0, "states_at_fermi_level_per_eV_per_atom": 0.37, "unenhanced_sommerfeld_coefficient_mJ_per_K2_per_mol_of_atoms": 0.88, "density_g_per_cm3": 4.93, "volume_Å3_per_atom": 19.6, "magnetic_order": "none", "dimensions_of_bonding": 3, "is_polar": false, "nearest_neighbours_Å": {"Pd–Si": 2.41, "Ca–Pd": 2.92}, "neighbours": {"Ca": "6 Pd at 2.92 to 3.38 Å, 5 Si at 3.02 to 3.18 Å and 1 Ca at 3.46 Å [1 more Si at 3.51 Å]", "Pd": "3 Si (1 at 2.41, 1 at 2.43 and 1 at 2.47 Å), 1 Pd at 2.91 Å and 6 Ca at 2.92 to 3.38 Å", "Si": "3 Pd (1 at 2.41, 1 at 2.43 and 1 at 2.47 Å), 1 Si at 2.71 Å and 5 Ca at 3.02 to 3.18 Å [1 more Ca at 3.51 Å]"}, "lowest_mixture_of_other_formulas": [{"formula": "Ca4Pd4Si3", "space_group": "C2/c", "share_of_atoms": 0.489, "formation_energy_eV_per_atom": -0.845, "structure_is_from": "the Materials Project"}, {"formula": "Ca5Pd6Si6", "space_group": "Im-3m", "share_of_atoms": 0.378, "formation_energy_eV_per_atom": -0.836, "structure_is_by_analogy": true}, {"formula": "Ca2PdSi3", "space_group": "P6/mmm", "share_of_atoms": 0.133, "formation_energy_eV_per_atom": -0.733, "structure_is_by_analogy": true}], "energy_above_that_mixture_meV_per_atom": 7}, "notes_on_the_results": {"notes": ["The formation energy is relative to fcc Ca, fcc Pd (ferromagnetic in r²SCAN, unlike the real metal; the moments lower it by about 10 meV per atom) and diamond Si.", "Learned potentials relaxed some other structures of this formula and put them higher, and DFT didn't calculate them, so one may still be lower. The nearest are in space groups P2_13 and Pnma, and are estimated to lie about 45 and 50 meV per atom higher.", "The relaxed crystal is itself among the listed phases, one from the Materials Project, and the Materials Project or the COD lists a sample in its space group.", "No lower state came from starting with parallel spins."]}, "run_times": {"relaxation_and_ground_state": ["r²SCAN single point, 2 runs (12 atoms): 7 s (120 k-points, light settings) and 14 s (36 k-points, spin-polarised) on 4 vCPUs (AMD EPYC).", "r²SCAN single point, 3 runs (12 atoms): from 11 s (120 k-points, spin-polarised, light settings) to 17 s (392 k-points) on 16 vCPUs, summing to 41 s.", "r²SCAN relaxation (12 atoms, 160 k-points, 7 steps): 23 s on 16 vCPUs (AMD EPYC).", "r²SCAN single point with band energies (12 atoms, 200 k-points, bands at 272 k-points): 28 s on 16 vCPUs (AMD EPYC).", "Together these used 26 vCPU-minutes."]}}